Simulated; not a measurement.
{"formula": "KNaNdTaO5", "space_group": "P4/nmm", "property": "Seebeck coefficient against doping and temperature", "of": {"carriers": "electrons"}, "method": {"name": "Boltzmann equation at a constant relaxation time, on HSE06's bands without spin–orbit coupling, as our own script fitted them to its levels and r²SCAN's", "program": "Our DFT code and BoltzTraP2 26.3.1", "known_error": "In our only tests with gaps over 1 eV in r²SCAN, on three oxides and TiCoSb, whose gaps reach 2.2 eV, it fell short of all 14 measured coefficients, typically by a third. Those tests were with spin–orbit coupling."}, "notes": ["BoltzTraP2 interpolated the bands from 67 k-points that symmetry leaves distinct, and misses further points near the edges by about 1 meV.", "Each mass is that of one parabolic band with as many electrons and the same conductivity or Seebeck coefficient.", "The values without an axis are for grains of all orientations side by side.", "While one sign of carrier conducts, the coefficient depends on how the relaxation time changes with energy, and not on its length. The second set of values has scattering in proportion to the density of states, which in doped crystals missed measurements by more, nearly always falling short, and sometimes had the wrong sign.", "The highest power factor is sought among the dopings of 10¹⁷ to 10²¹ per cm³ that give the coefficient the carriers' own sign, and leave the Fermi level within 0.5 eV of the gap.", "Doping only moves the Fermi level in the static crystal's bands, which is crude at 10²¹ per cm³. Phonon drag and polarons are left out, and whether the crystal can be so doped or so heated isn't calculated.", "The remaining notes are on the crystal's structure and ground state.", "Nd is calculated as trivalent, with its 4f electrons held in the core, so their moment and levels are left out. Its PAW file is pslibrary's, regenerated with an added f projector that was set by agreement with VASP.", "The gap in r²SCAN is usually too narrow, but the 4f levels that are left out, above all Pr's and Tb's, can really lie inside a wide gap, and make the real one narrower still.", "The ground state's values with spin–orbit coupling are our DFT code's without it, plus the changes that VASP finds in r²SCAN, since our DFT code can't add it with our PAW files that hold 4f electrons in the core."], "caution": "Some of these results are doubtful; see the notes after them.", "values": {"net_doping_per_cm3": [1e+18, 1e+19, 1e+20, 1e+21], "seebeck_coefficient_microvolt_per_K": {"300 K": [-486, -290, -118, -24], "600 K": [-576, -378, -190, -50], "900 K": [-626, -428, -235, -76]}, "seebeck_coefficient_with_scattering_by_density_of_states_microvolt_per_K": {"300 K": [-437, -245, -87, -10], "600 K": [-530, -333, -151, -27], "900 K": [-581, -383, -193, -45]}, "seebeck_coefficient_by_axis_microvolt_per_K": {"a": {"300 K": [-485, -290, -117, -27], "600 K": [-574, -377, -188, -53], "900 K": [-626, -428, -235, -78]}, "c": {"300 K": [-489, -294, -121, -11], "600 K": [-580, -383, -194, -37], "900 K": [-627, -429, -235, -64]}}, "conductivity_over_relaxation_time_1e18_per_ohm_m_s": {"300 K": [0.031, 0.31, 3.1, 28], "600 K": [0.031, 0.31, 3.1, 28], "900 K": [0.03, 0.3, 3.0, 27]}, "conductivity_over_relaxation_time_by_axis_1e18_per_ohm_m_s": {"a": {"300 K": [0.039, 0.39, 3.8, 34], "600 K": [0.038, 0.38, 3.7, 34], "900 K": [0.037, 0.37, 3.7, 33]}, "c": {"300 K": [0.017, 0.17, 1.7, 16], "600 K": [0.018, 0.18, 1.8, 15], "900 K": [0.018, 0.18, 1.8, 15]}}, "fermi_level_above_the_conduction_band_bottom_eV": {"300 K": [-0.08, -0.02, 0.07, 0.37], "600 K": [-0.22, -0.1, 0.05, 0.37], "900 K": [-0.37, -0.19, 0.01, 0.36]}, "conductivity_mass_in_electron_masses": {"300 K": [0.9, 0.9, 0.91, 1.0], "600 K": [0.91, 0.91, 0.92, 1.0], "900 K": [0.93, 0.93, 0.93, 1.0]}, "seebeck_mass_in_electron_masses": {"300 K": [0.94, 0.94, 0.95, 0.8], "600 K": [0.94, 0.94, 0.94, 0.85], "900 K": [0.93, 0.93, 0.93, 0.87]}, "highest_power_factor_over_relaxation_time_1e10_W_per_m_K2_s": {"300 K": 4.4, "600 K": 12, "900 K": 20}, "doping_at_that_power_factor_per_cm3": {"300 K": 9e+19, "600 K": 2e+20, "900 K": 3e+20}, "seebeck_coefficient_at_that_power_factor_microvolt_per_K": {"300 K": -128, "600 K": -137, "900 K": -149}, "gap_of_these_bands_eV": 4.98}, "structure": {"origin_choice": 2, "cell": {"a": 5.742, "c": 8.246}, "sites": [["K", "2a", 0.75, 0.25, 0], ["Na", "2c", 0.25, 0.25, 0.2409], ["Nd", "2b", 0.75, 0.25, 0.5], ["Ta", "2c", 0.25, 0.25, 0.7431], ["O", "2c", 0.25, 0.25, 0.9664], ["O", "8j", 0.0201, 0.0201, 0.6726]], "relaxed_in": "r²SCAN", "starting_structure": "a calculated one from the Materials Project"}, "ground_state": {"method": "r²SCAN", "program": "our DFT code", "energy_above_hull_meV_per_atom": 0, "magnetic_order_without_4f_moments": "none"}, "notes_on_the_results": {"notes": ["The bands are r²SCAN's, corrected by a fit to HSE06's own levels at 41 k-points. Near the edges the fit misses a point that is left out of it by about 3 meV, on average.", "The bands have a gap of 4.98 eV, against a gap of 3.94 eV in r²SCAN. The 4f electrons of Nd are held in the core. That leaves out their moments, which would scatter the carriers, and their levels, which may lie in the gap and trap them.", "Within 0.3 eV of their bottom, the conduction bands have minima at Z (one valley). Valleys with a barrier of under 15 meV between them count as one.", "These bands leave out spin–orbit coupling, which our DFT code can't give with the PAW files that we made to hold 4f in the core. It would change the coefficient wherever it splits or moves a band's edge. In VASP's r²SCAN, the bands have a gap of 3.96 eV with it, and a gap of 3.96 eV without."]}, "run_times": {"this_property": ["Our DFT code, r²SCAN single point with band energies, 3 runs (18 atoms, 36 k-points): from 11 s (bands at 3 k-points) to 18 s (bands at 24 k-points) on 4 vCPUs (Intel Xeon), summing to 42 s.", "Our DFT code, r²SCAN single point with band energies (18 atoms, 36 k-points, bands at 64 k-points): 9 s on 16 vCPUs (Intel Xeon).", "Gaussian-process model of a hybrid's correction to the bands, 3 runs: 1 to 2 s each on 4 vCPUs (AMD EPYC), summing to 5 s.", "Our DFT code, HSE06 single point with band energies, 2 runs (18 atoms, 32 k-points, light settings): 3.2 min (bands at 18 k-points) and 3.4 min (bands at 13 k-points) on 16 vCPUs (Intel Xeon).", "BoltzTraP2, band interpolation and Boltzmann transport (18 atoms, 12 bands, 67 irreducible k-points): 6 s on 4 vCPUs (AMD EPYC).", "BoltzTraP2, band interpolation and search for valleys (18 atoms, 12 bands, 67 irreducible k-points): 2 s on 4 vCPUs (AMD EPYC).", "Together these used 1.9 vCPU-hours."]}}